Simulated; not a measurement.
{"formula": "ScZr4Rh", "space_group": "C2/m", "property": "optical response and colour of a metal", "method": {"name": "r²SCAN", "program": "dft", "known_error": "In our tests on 21 metals, its reflectance near 633 nm missed the measured one by 4 percentage points in the median, but by 19 to 28 in copper, TiN and AuAl₂, and in an earlier test by 38 in VN."}, "notes": ["The spectrum is that of independent particles, without local fields or spin–orbit coupling. The free electrons' damping isn't calculated, but taken as 0.1 eV. The transitions between bands are smeared by 0.1 eV, and their lifetimes, which would smooth peaks and dips, are left out.", "A reflectance is a flat surface's at normal incidence, and the colour is that of its mirror reflection in daylight. They and ε are means over polarisations. The film is free-standing and has that mean ε, and the sunlight is AM1.5G. The sphere is far smaller than the wavelength, and a value for a range is a mean over photon energy.", "The lowest plasmon is taken as the first energy at which ε₁ rises through zero with an ε₂ under 2, or under 5 if that zero is sharp. The strongest peak of energy loss can lie far higher. Over 8 eV ε₁ often grazes zero, so the plasmon can be many eV wide, and another zero could have counted. Its energy hasn't been tested against measurement."], "structure": {"cell": {"a": 10.42, "b": 4.892, "c": 5.991, "beta": 123.64}, "sites": [["Sc", "2a", 0, 0, 0], ["Zr", "4i", 0.2928, 0, 0.6532], ["Zr", "4i", 0.3507, 0, 0.1924], ["Rh", "2c", 0, 0, 0.5]], "relaxed_in": "r²SCAN", "starting_structure": "a calculated one from the Alexandria database"}, "values": {"unscreened_plasma_energy_of_free_electrons_eV": 2.7, "least_unscreened_plasma_energy_over_polarisations_eV": 2.42, "polarisation_of_plasmon_and_onset": "in the direction in which the crystal conducts best", "lowest_plasmon_eV": 9.41, "interband_onset_eV": null, "reflectance_percent": {"450 nm": 55, "550 nm": 57, "633 nm": 60, "650 nm": 60}, "permittivity_at_633_nm": {"ε1": -3.9, "ε2": 26}, "interband_ε2": {"0.5 eV": 73, "0.75 eV": 61, "1 eV": 47, "1.25 eV": 40, "1.5 eV": 31, "2 eV": 24, "3 eV": 15, "5 eV": 9.1}, "plasmonic_quality_−ε1/ε2_at_633_nm": 0.15, "colour_CIELAB": {"L*": 80, "a*": 1, "b*": 3, "C*": 3}, "sunlight_absorbed_by_an_opaque_piece_percent": 39, "daylight_through_a_10_nm_film_percent": 20, "width_of_hyperbolic_range_eV": 0.0, "absorption_of_a_small_sphere_in_water_um2_per_um3": {"400 to 700 nm": 14, "700 to 1350 nm": 4.1}, "mean_interband_ε2_from_800_to_2500_nm": 49}, "ground_state": {"method": "r²SCAN", "program": "dft", "energy_above_hull_meV_per_atom": 94, "magnetic_order": "none"}, "notes_on_the_results": {"notes": ["The free electrons' plasma energy is 2.70 eV (3.0 along b, 2.6 at 15° from a and 2.4 at 48° from c). The plasmon is given for light polarised in the direction in which the crystal conducts best. With the transitions between bands, the lowest plasmon lies at 9.41 eV, where that polarisation's ε₁ rises through zero and ε₂, with the free electrons' part, is 2.0.", "For light polarised in the direction in which the crystal conducts best, the ε₂ of the transitions between bands is already over 1 at 0.3 eV, the lowest energy that is looked at, so no onset is given. A clear window, in which it stays under 1 just above the plasmon, is looked for only where the plasmon lies under 5 eV.", "At 633 nm, depending on the polarisation, the reflectance runs from 56 to 63%, a contrast of 7 points.", "The absorption of a small sphere of it in water has no strong, clear peak between 0.5 and 5 eV, but rises to 56 μm² per μm³ by 5 eV. The sphere's plasmon needs ε₁ near −3.5 and a small ε₂.", "From 0.32 eV to 1.88 eV, ε₁ is negative for one polarisation and positive for another, and that is the widest of several such stretches. But to count as hyperbolic it has to be larger in size than ε₂ in both, and no such range is 0.05 eV wide. Within that stretch it comes nearest at 0.49 eV, where ε is −18 + 92i along b and 15 + 80i perpendicular to the ab plane."]}, "run_times": {"this_property": ["r²SCAN single point with independent-particle optics (6 atoms, 480 k-points, 240-point k-mesh for the optics, 106 bands, k·p interpolation between the k-points): 89 s on 4 vCPUs (Intel Xeon)."]}}